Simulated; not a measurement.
{"formula": "La3Rh7Ge2", "space_group": "R-3m", "property": "relaxed structure and formation energy", "method": {"name": "r²SCAN", "program": "dft", "known_error": "On alloys and other crystals with few anions or none in our tests, it missed measured formation enthalpies by 0.05 eV per atom and volumes by 1.5% on average. Its competing phases and elements may have used any of our builds. Put on one zero, their energies agreed within 0.13 meV per atom in nine of ten, but about one magnetic run in fifty ended in another state."}, "notes": ["A learned potential took the relaxation's first steps, and DFT finished it. No distortion of lower symmetry was looked for, except any that an order of spins or orbitals brings, so the crystal may be unstable against one.", "The hull is built from a list of measured and predicted phases of these elements, in the same method. Most of those were relaxed by a learned potential and then loosely by DFT, which in a few left the potential's cell as it was.", "In our tests the cohesive energies of 22 transition metals missed by 0.4 eV per atom on average, and a compound carries its elements' errors in proportion.", "The states at the Fermi level are averaged over about 0.1 eV.", "A label such as La1 counts that element's sites, in the structure's order.", "The formation energy is relative to double hcp La, fcc Rh and diamond Ge.", "Our list of phases has no other structure of this formula, so none was compared."], "structure": {"cell": {"a": 5.57, "c": 24.407}, "sites": [["La", "3a", 0, 0, 0], ["La", "6c", 0, 0, 0.1411], ["Rh", "3b", 0, 0, 0.5], ["Rh", "18h", 0.1648, 0.8352, 0.4102], ["Ge", "6c", 0, 0, 0.3328]], "relaxed_in": "r²SCAN", "before_relaxation": {"source": "a calculated one from the Alexandria database", "space_group": "R-3m", "cell": {"a": 5.595, "c": 24.652}, "sites": [["La", "3a", 0, 0, 0], ["La", "6c", 0, 0, 0.1407], ["Rh", "3b", 0, 0, 0.5], ["Rh", "18h", 0.1656, 0.8344, 0.4106], ["Ge", "6c", 0, 0, 0.3332]]}}, "values": {"formation_energy_eV_per_atom": -0.778, "energy_above_hull_meV_per_atom": 42, "cohesive_energy_eV_per_atom": 5.58, "band_gap_eV": 0.0, "states_at_fermi_level_per_eV_per_atom": 0.84, "unenhanced_sommerfeld_coefficient_mJ_per_K2_per_mol_of_atoms": 1.98, "density_g_per_cm3": 9.74, "volume_Å3_per_atom": 18.21, "magnetic_order": "none", "dimensions_of_bonding": 3, "is_polar": false, "nearest_neighbours_Å": {"Rh–Ge": 2.47, "Rh–Rh": 2.71, "La–Rh": 3.2, "La–Ge": 3.22}, "neighbours": {"La1": "6 Ge at 3.22 Å, 12 Rh at 3.36 Å and 2 La at 3.44 Å", "La2": "12 Rh (6 at 3.20, 3 at 3.25 and 3 at 3.28 Å) and 4 La (1 at 3.44 and 3 at 3.45 Å)", "Rh1": "6 Rh at 2.71 Å and 6 La at 3.28 Å [icosahedron]", "Rh2": "2 Ge at 2.47 Å, 5 Rh (1 at 2.71, 2 at 2.75 and 2 at 2.82 Å) and 5 La (2 at 3.20, 1 at 3.25 and 2 at 3.36 Å)", "Ge": "6 Rh at 2.47 Å, 3 La at 3.22 Å and 3 Ge at 3.22 Å"}, "lowest_mixture_of_other_formulas": [{"formula": "LaRh2", "space_group": "Fd-3m", "share_of_atoms": 0.5, "formation_energy_eV_per_atom": -0.731, "structure_is_from": "the Materials Project"}, {"formula": "LaRh3Ge2", "space_group": "Imma", "share_of_atoms": 0.5, "formation_energy_eV_per_atom": -0.911, "structure_is_by_analogy": true}], "energy_above_that_mixture_meV_per_atom": 42}, "notes_on_the_results": {"notes": ["The relaxed crystal is itself among the listed phases, one from Alexandria.", "No lower state came from starting with parallel or opposed spins."]}, "run_times": {"relaxation_and_ground_state": ["The learned potential PET-MAD, first guess at the structure, which DFT may not use (12 atoms): 12 s on 4 vCPUs (AMD EPYC).", "r²SCAN single point, 14 runs (12 atoms): from 8 s (49 k-points, spin-polarised) to 20 s (450 k-points) on 4 vCPUs, summing to 3.9 min.", "r²SCAN single point, 4 runs (spin-polarised, light settings): from 15 s (24 atoms, 98 k-points) to 42 s (24 atoms, 100 k-points) on 16 vCPUs, summing to 1.8 min.", "r²SCAN relaxation (12 atoms, 196 k-points, 5 steps): 10 s on 16 vCPUs (AMD EPYC).", "r²SCAN single point with band energies (12 atoms, 196 k-points, bands at 150 k-points): 11 s on 16 vCPUs (Intel Xeon).", "Together these used 51 vCPU-minutes."]}}